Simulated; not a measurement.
{"material": "amorphous Hf₆₀Y₃₄Nb₆ oxide", "nominal_atomic_percent": {"Hf": 20.98, "Nb": 2.1, "O": 65.03, "Y": 11.89}, "how_its_cells_were_made": "The learned potential PET-MAD-S 1.6 cooled 6 melts of about 100 atoms (starting temperature 4200 to 4500 K) at 93 to 300 K/ps, with its pressure corrected to DFT's, to 45% of their starting temperature, and then to 300 K in a few ps. VASP, in r²SCAN+rVV10 without spin, then relaxed each glass's atoms and volume at 0 K. Springs kept the hot anions from pairing. So fast a quench leaves more disorder than a real glass has, and the composition may really crystallise or unmix.", "cells": 6, "density": {"method": "The volume that VASP's r²SCAN+rVV10 gave after the learned potential's quench.", "known_error": "It was 4% from the measured density (root mean square) in 45 oxide glasses and dense films.", "g_per_cm3": 7.84}, "thermal_conductivity": {"method": "Calculated by the harmonic theory of Allen and Feldman, in r²SCAN+rVV10 without spin, by our plane-wave PAW DFT code. That relaxed each cell's atoms again at its volume, to 0.003 eV/Å, and found its force constants by perturbation theory, at 500 eV and Γ. They were interpolated to 4×4×4 wavevectors, with the long-ranged forces of the Born charges. A mode's diffusivity sums its couplings to the others by the heat flux, and we gave that sum's delta function a Gaussian's standard deviation of 1 to 1.1 meV, which is four spacings of the lower half of the modes. The modes have Bose–Einstein statistics, and the structure is frozen at every temperature. Anharmonicity, the long free paths of sound waves, any electrons' heat and a film's interfaces are left out.", "known_error": "It usually reads low, and it failed its check on films. For about 55 bulk oxide glasses at room temperature, it gave a median 0.8 of the measured value, and 0.65 to 1.1 for eight in ten. About a quarter of those were measured as diffusivities, which we multiplied by our own heat capacities. For 19 oxide and nitride films the median was 0.8 too, but that range was 0.5 to 1.6, and it predicted the changes between one laboratory's films no better than assuming none. In–Zn and In–Ga–Zn oxides read 0.45 to 0.75, and no oxide of Hf or Zr could be checked. Other temperatures are nearly unchecked, and the cold values can be much lower still, as Si₃N₄'s was at 100 K.", "numerical_tests": "In tests on three to fourteen oxide cells each, other k-points, a higher cutoff or HSE06 moved the value at 300 K by under 2%. Twice the atoms moved Al₂O₃'s by 2%, and SiO₂'s by −1 ± 8%. VASP's force constants, with our own sum, agreed within 3% in two cells.", "cautions": ["Some of these results are doubtful; see the notes after them."], "at_300_k_w_per_m_k": 0.852, "its_standard_error_over_the_cells": 0.02, "by_cell_at_300_k_w_per_m_k": {"1": 0.781, "2": 0.857, "3": 0.861, "4": 0.907, "5": 0.905, "6": 0.802}, "thermal_diffusivity_at_300_k_mm2_per_s": 0.341, "by_temperature_w_per_m_k": {"100 K": 0.428, "150 K": 0.589, "200 K": 0.708, "250 K": 0.793, "300 K": 0.852, "400 K": 0.925, "500 K": 0.966, "600 K": 0.989}, "notes_on_the_results": {"cautions": ["In cell 3, some interpolated modes away from Γ are imaginary, and are left out."]}}, "minimum_thermal_conductivity": {"method": "Cahill and Pohl's formula, for comparison, with the speeds of sound from Voigt's averages of VASP's r²SCAN+rVV10 elastic constants. For those a learned potential proposed how the ions follow a strain.", "known_error": "For about 75 oxides and nitrides, the value at 300 K was a median 1.0 times the measured one, and 0.7 to 1.6 for eight in ten. Such cells' Young's moduli average about a fifth under the measured ones, so the speeds are probably a tenth low.", "longitudinal_and_transverse_speeds_km_per_s": [4.89, 2.54], "at_300_k_w_per_m_k": 0.91, "at_high_temperature_w_per_m_k": 1.0}, "thermodynamics": {"method": "Our harmonic sums over the same r²SCAN+rVV10 modes of our DFT code, at constant volume.", "known_error": "They weren't checked against measurements. They leave out anharmonicity, expansion, the glass transition and the configurational entropy.", "heat_capacity_j_per_g_k": {"100 K": 0.136, "150 K": 0.202, "200 K": 0.254, "250 K": 0.292, "300 K": 0.319, "400 K": 0.353, "500 K": 0.372, "600 K": 0.383}, "vibrational_entropy_at_300_k_j_per_k_and_mole_of_atoms": 20.7, "zero_point_energy_mev_per_atom": 65.0}, "vibrations": {"method": "Our sums over the same harmonic r²SCAN+rVV10 modes and Allen–Feldman diffusivities of our DFT code, with the cells pooled. A participation ratio is 1 where all atoms share a mode's energy equally.", "known_error": "They weren't checked against measurements. In four cells of various glasses, VASP's wavenumbers agreed within about 5 cm⁻¹ (root mean square). So small a cell describes the lowest band poorly, and overstates a localised mode's participation ratio.", "columns": ["per cent of the modes", "their mean diffusivity in mm²/s", "per cent of the conductivity at 300 K", "their mean participation ratio at Γ", "per cent of the infrared intensity at Γ, by the Born charges of every cell"], "by_wavenumber_per_cm": {"0 to 50": [1.8, 0.869, 5.9, 0.2, 0.2], "50 to 100": [7.9, 0.487, 14.5, 0.24, 1.0], "100 to 150": [10.6, 0.402, 15.7, 0.28, 2.0], "150 to 200": [9.3, 0.36, 12.0, 0.33, 3.7], "200 to 250": [8.7, 0.279, 8.4, 0.35, 7.4], "250 to 300": [7.6, 0.263, 6.5, 0.37, 13.4], "300 to 350": [7.5, 0.292, 6.8, 0.36, 16.6], "350 to 400": [7.3, 0.312, 6.6, 0.34, 14.7], "400 to 450": [7.2, 0.307, 6.0, 0.34, 12.5], "450 to 500": [6.9, 0.29, 5.0, 0.32, 8.0], "500 to 550": [6.4, 0.281, 4.2, 0.29, 6.4], "550 to 600": [5.2, 0.292, 3.2, 0.27, 4.8], "600 to 650": [4.2, 0.273, 2.1, 0.27, 3.6], "650 to 700": [3.1, 0.274, 1.5, 0.24, 2.1], "700 to 750": [3.6, 0.196, 1.1, 0.19, 1.6], "750 to 800": [1.8, 0.122, 0.3, 0.11, 1.2], "800 to 850": [0.7, 0.056, 0.0, 0.05, 0.6], "850 to 900": [0.2, 0.013, 0.0, 0.03, 0.2], "900 to 950": [0.1, 0.033, 0.0, 0.02, 0.1]}}, "dielectric_response": {"method": "Perturbation theory in r²SCAN+rVV10 by our DFT code, on a shifted 2×2×2 mesh, with the ions' part from the harmonic modes at Γ. One soft mode can dominate that part in a cell, so these are medians over every cell.", "known_error": "These weren't themselves checked against measurements. In 356 oxide cells both constants were a median 2% above those of a method in VASP, whose static constant erred by about 25% against measured oxides. That one was 1.6 to 1.8 times too high for five of nine films with much La or Zr, and only 0.4 to 0.6 of the four highest measured constants, those of Nb₂O₅, SrTa₂O₆, LaLuO₃ and a bismuth borate.", "electronic_dielectric_constant": 4.27, "static_dielectric_constant": 21.0, "mean_born_charges_e": {"Hf": 4.89, "Nb": 5.54, "O": -2.47, "Y": 3.9}}, "notes_on_the_results": {"remarks": ["1 of the 6 melts showed Bragg peaks at first, and ended amorphous only when cooled again, faster."]}, "run_times": ["r²SCAN+rVV10 relaxation, perturbation theory with a field and Allen–Feldman sums in our DFT code, 6 runs (100 atoms): 745 to 930 s each on 16 vCPUs (AMD EPYC)."]}